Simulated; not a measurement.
{"step": "Rh(MeCp)(chd)* + O* → Rh(cyclo[CH2CHCHCHCHCH])(MeCp)* + OH*", "covered_by": "O*, 12 in the cell, or 7.6 a nm²", "abbreviations": {"MeCp": "methylcyclopentadienyl, C6H7", "chd": "1,3-cyclohexadiene, C6H8"}, "face": "Rh(111)", "about": "Part of a network of reactions for the thermal atomic layer deposition of Rh on itself. The slab was cut from the crystal at rev-vdW-DF2's lattice (a = 3.811 Å), and is 6.6 Å thick, with its lowest 50% of atoms held. In rev-vdW-DF2's tests of this slab with Cl, CO and an adatom, a finer k-mesh than the energies' moved an energy of adsorption by up to 0.01 eV (0.6%), a wider cell (where the site was the same) by 0.04 eV (2.1%), and more held layers by 0.06 eV (3.0%), where the percentages are of those energies' mean size. The clean slab has no moment in rev-vdW-DF2, but r²SCAN+rVV10 has a magnetic state that is 3 meV an atom lower, which isn't used.", "method": "Plane-wave PAW DFT in our DFT code. rev-vdW-DF2 made the structures and vibrations, from starts that learned potentials proposed, and r²SCAN+rVV10, optB88-vdW and RPBE are single points on those structures. optB88-vdW is close kin to rev-vdW-DF2, so their agreement shows little. RPBE has no dispersion, so it binds large fragments too weakly, to the slab and to each other. A star marks what is adsorbed. Energies are electronic, with no zero-point energy unless they say so. PET-MAD ran with D3 dispersion. The slab is Rh100, with its lowest 50 atoms held, in a cell of 1.57 nm² by 27.5 Å, with a dipole correction. Its k-mesh is 2×2 shifted for structures and 3×3 for energies, which are extrapolated from a Gaussian smearing of 0.2 eV. Each energy had a search for lower electronic states. rev-vdW-DF2's also tested for a magnet, and the other methods have spin only where it found one. In a bond or a structure the slab's atoms are marked (s) and the layer's (l), and z is from the slab's highest atom under the layer alone. Atoms count as bonded within 1.22 times the sum of their covalent radii plus 0.1 Å, and hollows of different stacking aren't told apart. Wavenumbers are with the slab held still, so by the reduced mass the stretch of a bond to one of its atoms is too low, by up to about half where that atom is much the lighter. The layer is held still too, so the stretch of a heavy atom's bond to one of its light atoms can be several times too low. The layer's copies are spectators, and whatever the equation names is added to them. Every structure has that same count, which stay whole on the slab but are arranged anew, and its energy is taken against the layer alone, as its own search arranged it, which needn't be the lowest way. What is added can squeeze the spectators into the rest of a small cell, which can cost more than on a wide face at this coverage. Only a metal atom that is added, bare or in a complex, may bond to spectators, and not if one of its ligands is their like. Any other bond to one counts as another species, and so as another step. Whether such a layer would form, or last at a process's temperature, isn't tested here. Each reactant and product is at its lowest found, in a cell of its own with the whole layer. But Rh(MeCp)(chd)* was sought by landing the free molecule, so a lower form may lie behind a barrier. A path may pass through such a form, and the values still count from the given one.", "the_layer_alone_in_rev-vdW-DF2": {"copies_by_their_bonds": {"O to 3 Rh": 12}}, "search": "The learned potential PET-MAD began 18 scans and 40 guesses with the bonds half made, tried tops in 64 further arrangements of the spectators, and refined the lowest. DFT tried 3 of its lowest paths, and a lower one may exist. Moves between sites, of the spectators too, are taken to be faster than the step.", "known_errors": ["Against 15 barriers of small molecules on Ru, Rh, Ir and NiAl, derived from measurements (three are those of functionals that match molecular beams, one of them RPBE), the mean absolute error was 0.41 eV (46% of the mean size) in rev-vdW-DF2, 0.50 (55%) in r²SCAN+rVV10, 0.35 (39%) in optB88-vdW and 0.16 (18%) in RPBE. On average rev-vdW-DF2 put the 7 from the gas 0.56 eV (77%) too low, the 5 splittings on the surface 0.29 eV (31%) too low and the 3 recombinations 0.28 eV (22%) too high. In rev-vdW-DF2, 29 differences between them of over 0.2 eV (0.87 on average) were 58% off, and 86% had the right sign. So rev-vdW-DF2 missed our pass mark (0.2 eV and 25%, with differences under 50% off and 85% right in sign). RPBE met it. Trends between faces are barely tested. No measured case had a halogen, a precursor or a large ligand, or was on Mo or a silicide.", "In all 26 whole reactions that were checked against tabulated enthalpies (of metal halides, carbonyls and RuO₄), all four methods put the way from the gaseous precursor to the film too far uphill, by a mean 1.6 to 1.9 eV a molecule (47% to 57% of the mean size). Their spread doesn't show this error, and how it's shared among the steps is unknown.", "That check is of clean faces. Among spectators only two values were checked, water's binding among O on Ru and CO's barrier to burning among O on Rh (with 0.44 of a layer, against the measured 0.5), and the mean absolute error was 0.18 eV (20% of the mean size) in rev-vdW-DF2, 0.33 (37%) in r²SCAN+rVV10, 0.18 (21%) in optB88-vdW and 0.27 (30%) in RPBE. These are too few for a pass.", "A lower arrangement may exist. A fragment that is no step's reactant has seldom had such a start.", "Of 161 random states and tops on covered faces, a search twice as long from another seed found one lower by over 0.1 eV for 29 (18%), by 1.12 eV at most, and only a higher one for 25. It found one for 1 of the 2 that had none.", "In 14 random cases with no spin in the narrower cells, VASP's r²SCAN+rVV10 gave the saddles' heights over their two ends within 0.008 eV of this program's on average (1.0% of their mean size), and 0.04 eV at worst."], "outcome": "The top is a saddle that was converged on DFT's forces, with a negative curvature along its mode. DFT relaxations from its two sides gave the structures before and after it. Those could stop at 0.05 eV/Å, so either may be a shelf and no true minimum.", "top_above_the_reactants_eV": {"covered": {"rev-vdW-DF2": 0.57, "r²SCAN+rVV10": 0.57, "optB88-vdW": 0.65, "RPBE": 0.64, "range": "0.08 eV, 13% of their mean size (0.08 eV without RPBE)"}, "clean": {"rev-vdW-DF2": 1.22, "r²SCAN+rVV10": 1.33, "optB88-vdW": 1.18, "RPBE": 1.22}}, "rise_of_the_top_from_the_clean_face_eV": {"r²SCAN+rVV10": 0.47, "optB88-vdW": 0.27, "RPBE": -0.09, "signs": "differ, but only by RPBE's"}, "rates": {"about": "By transition-state theory, at kT/h over the highest in free energy of the top and the two sides, with no tunnelling, diffusion or count of equivalent paths. Where two fragments meet, a constant is per site, and is to be multiplied by both coverages. The adsorbate's atoms vibrate harmonically on a rigid slab, with imaginary modes and those under 50 cm⁻¹ raised to that, which understates the entropy of what is loosely bound. They leave out the layer's own vibrations and the entropy of its arrangements. The products apart have no energy here, so no rise to them is counted.", "°C": [200, 300, 400], "forward": {"rev-vdW-DF2_zero_point_change_to_the_top_eV": -0.14, "rev-vdW-DF2_prefactor_over_the_top_at_300_°C_per_s": "3.1e+12", "log10_rate_constant_per_s": {"rev-vdW-DF2": [7.8, 8.7, 9.3], "r²SCAN+rVV10": [7.8, 8.7, 9.3], "optB88-vdW": [7.0, 8.0, 8.7], "RPBE": [7.1, 8.1, 8.8], "range": [0.8, 0.7, 0.6], "range_without_RPBE": [0.8, 0.7, 0.6]}}}, "in_rev-vdW-DF2": {"apart": {"Rh(MeCp)(chd)*": "no bond to the slab", "O*": "O to 3 Rh"}, "along_the_path": {"before": {"eV_against_the_top_on_the_structures_mesh": -0.59, "parting_C24–H26_Å": 1.11, "forming_H26–O29_Å": 2.5, "bonded": "O to 3 Rh"}, "top": {"eV_against_the_top_on_the_structures_mesh": 0.0, "parting_C24–H26_Å": 1.34, "forming_H26–O29_Å": 1.23, "bonded": "O to 3 Rh"}, "after": {"eV_against_the_top_on_the_structures_mesh": -1.08, "parting_C24–H26_Å": 3.35, "forming_H26–O29_Å": 0.98, "bonded": "O to 2 Rh"}}, "at_the_top": {"bonds_to_the_slab_Å": {"O29–Rh(s)": [2.09, 2.09, 2.09]}, "own_bonds_Å": {"Rh1–C6": 2.23, "C2–C6": 1.49, "Rh1–C7": 2.2, "C6–C7": 1.43, "Rh1–C9": 2.23, "C7–C9": 1.44, "Rh1–C11": 2.21, "C9–C11": 1.42, "Rh1–C13": 2.19, "C6–C13": 1.44, "C11–C13": 1.44, "Rh1–C15": 2.12, "Rh1–C17": 2.14, "C15–C17": 1.43, "Rh1–C19": 2.22, "C17–C19": 1.42, "C19–C21": 1.51, "C21–C24": 1.53, "C24–H26": 1.34, "Rh1–C27": 2.22, "C15–C27": 1.43, "C24–C27": 1.44, "H26–O29": 1.23}, "bader_charge_e": 0.06, "bader_charges_e": {"Rh1": 0.51, "C2": 0.04, "C6": -0.04, "C7": -0.1, "C9": -0.09, "C11": -0.09, "C13": -0.09, "C15": -0.09, "C17": -0.07, "C19": -0.08, "C21": 0.07, "C24": -0.12, "C27": -0.08, "O29": -0.85}, "work_function_eV": {"the_layer_alone": 6.37, "with_it": 4.25}, "wavenumbers_cm-1": "1229i 15 28 37 43 53 65 82 113 139 165 179 233 270 278 303 307 321 337 366 373 410 465 531 554 564 582 599 612 632 783 789 808 813 828 844 854 877 884 907 917 926 953 958 983 987 1005 1007 1016 1028 1048 1071 1096 1122 1136 1171 1204 1210 1218 1284 1302 1320 1359 1363 1368 1376 1408 1423 1429 1430 1443 1459 1467 2889 2940 2981 2999 3017 3026 3067 3072 3093 3101 3132 3135 3145 3157", "to_the_nearest_spectators_Å": ["H18–O(l) 2.40", "H28–O(l) 2.55", "H22–O(l) 2.79"], "structure_Å": "Rh1 0.00 0.00 5.09; C2 0.29 -3.29 4.81; H3 1.13 -3.18 4.11; H4 -0.63 -3.41 4.21; H5 0.44 -4.22 5.37; C6 0.18 -2.13 5.74; C7 -1.02 -1.56 6.27; H8 -2.03 -1.90 6.04; C9 -0.68 -0.48 7.16; H10 -1.39 0.13 7.72; C11 0.73 -0.34 7.15; H12 1.31 0.39 7.71; C13 1.27 -1.35 6.27; H14 2.32 -1.51 6.05; C15 -0.10 -0.03 2.97; H16 -0.07 -1.01 2.47; C17 1.11 0.62 3.38; H18 2.07 0.13 3.18; C19 0.98 1.77 4.19; H20 1.89 2.16 4.66; C21 -0.15 2.74 3.95; H22 0.10 3.40 3.10; H23 -0.28 3.39 4.82; C24 -1.44 1.95 3.69; H25 -2.33 2.25 4.26; H26 -1.79 2.37 2.46; C27 -1.33 0.55 3.40; H28 -2.25 -0.03 3.25; O29 -1.88 2.67 1.27; Rh(s) -3.21 1.92 -0.16; Rh(s) -0.58 1.86 -0.16; Rh(s) -1.88 4.19 -0.16; O(l) 2.07 -1.11 1.13; O(l) -3.14 -1.13 1.14; O(l) 2.11 3.35 1.17"}}, "notes": ["Rh(MeCp)(chd)* is bound differently on the clean face (C to 1 Rh (×4)), so the two faces' values are of unlike states.", "Some of the clean face's values are from a cell of another width."], "doubts": ["Some of these results are doubtful; see the notes after them."], "notes_on_the_results": {"doubts": ["Rh(MeCp)(chd)* has no bond to the surface, but a Bader charge of +0.54 e in rev-vdW-DF2. The energy of such a transfer of charge depends on the cell's area, and these functionals tend to overstate it."]}, "run_times": ["a search for a fragment's layers with the learned potential PET-MAD (133 atoms): 1,316 s on 16 vCPUs (AMD EPYC).", "anneals by molecular dynamics, and relaxations with a learned potential, and not DFT (112 atoms): 91 s on one shared H100.", "relaxations with a learned potential, and not DFT (112 atoms): 1 s on one shared H100.", "rev-vdW-DF2 relaxation of a slab in our DFT code, 5 runs (112 atoms): 83 to 145 s each on 16 vCPUs (AMD EPYC, Intel Xeon).", "rev-vdW-DF2 single point on a slab in our DFT code, with a search for lower electronic states, 4 runs (112 to 141 atoms): 72 to 1,673 s each on 16 vCPUs (AMD EPYC, Intel Xeon).", "a search for a fragment's poses with the learned potential PET-MAD (128 atoms): 1,132 s on 16 vCPUs (AMD EPYC).", "a search for a step's saddles with the learned potential PET-MAD, 2 runs (129 to 141 atoms): 2,359 to 3,118 s each on 16 vCPUs (AMD EPYC, Intel Xeon).", "a search for a fragment's poses among spectators with the learned potential PET-MAD (140 atoms): 518 s on 16 vCPUs (Intel Xeon).", "rev-vdW-DF2 search for a saddle and its ends in our DFT code, with the learned potential PET-MAD choosing the steps (141 atoms): 3,027 s on 16 vCPUs (AMD EPYC).", "r²SCAN+rVV10 single point on a slab in our DFT code, with a search for lower electronic states, 2 runs (112 to 141 atoms): 408 to 744 s each on 16 vCPUs (AMD EPYC, Intel Xeon).", "optB88-vdW single point on a slab in our DFT code, with a search for lower electronic states, 2 runs (112 to 141 atoms): 104 to 222 s each on 16 vCPUs (AMD EPYC, Intel Xeon).", "RPBE single point on a slab in our DFT code, with a search for lower electronic states, 2 runs (112 to 141 atoms): 100 to 213 s each on 16 vCPUs (AMD EPYC, Intel Xeon).", "rev-vdW-DF2 force constants of an adsorbate by finite differences in our DFT code, 5 runs (141 atoms): 1,257 to 5,628 s each on 16 vCPUs (AMD EPYC, Intel Xeon)."]}